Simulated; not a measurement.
{"formula": "La4Sb3As", "space_group": "Cmmm", "property": "plasma frequency and Fermi velocity", "method": {"name": "r²SCAN+rVV10", "program": "The DFT code and BoltzTraP2 26.3.1", "known_error": "In our tests on 28 metals, its plasma frequencies missed the measured ones by 13% in the median and were mostly too high, most of all in the magnets Fe and FeSn, at 1.7 and 2.6 times the measured."}, "notes": ["BoltzTraP2 interpolated the bands from 6315 irreducible k-points. The sums over the Fermi surface are at 300 K, without spin–orbit coupling. The plasma frequency is Drude's, unscreened. All electrons are taken to have one mean free path λ, which isn't calculated. Correlations that make electrons heavier are left out."], "caution": "Some of these results are doubtful; see the notes after them.", "values": {"plasma_frequency_eV": 0.82, "rms_fermi_velocity_1e5_m_per_s": 3.6, "resistivity_times_mean_free_path_1e-16_ohm_m2": 283, "lowest_plasma_frequency_eV": 0.78, "highest_plasma_frequency_eV": 0.9, "resistivity_times_mean_free_path_along_best_axis_1e-16_ohm_m2": 244, "resistivity_times_mean_free_path_along_worst_axis_1e-16_ohm_m2": 309}, "structure": {"cell": {"a": 9.124, "b": 12.891, "c": 4.552}, "sites": [["La", "4g", 0.2402, 0, 0], ["La", "4j", 0, 0.2449, 0.5], ["Sb", "2c", 0.5, 0, 0.5], ["Sb", "4e", 0.25, 0.25, 0], ["As", "2d", 0, 0, 0.5]], "relaxed_in": "r²SCAN+rVV10", "starting_structure": "a calculated one from the Alexandria database"}, "ground_state": {"method": "r²SCAN+rVV10", "program": "dft", "energy_above_hull_meV_per_atom": 20, "magnetic_order": "none"}, "notes_on_the_results": {"notes": ["The plasma frequency is 0.90 eV along b, 0.79 along c and 0.78 along a, with a root mean square of 0.82. On their own k-mesh, these sums have 0.067 states per eV and atom at the Fermi level.", "The resistivity times λ is 244 × 10⁻¹⁶ Ω m² along b, 306 along c and 309 along a, with a harmonic mean of 283.", "In this method it has few carriers, whose number rests on a slight overlap of the bands, so these figures are only rough.", "The remaining notes are on the crystal's structure and ground state.", "The ground state's bands, in r²SCAN+rVV10, touch or overlap only slightly, and that functional can close a real gap."]}, "run_times": {"this_property": ["r²SCAN+rVV10 single point with band energies, 13 runs (8 atoms, 180 k-points): from 9 s (bands at 54 k-points) to 83 s (bands at 2,105 k-points) on 16 vCPUs, summing to 8.0 min.", "BoltzTraP2, band interpolation and Boltzmann transport, 5 runs (8 atoms, 7 bands): from 3 s (54 irreducible k-points) to 43 s (2,289 irreducible k-points) on 4 vCPUs (Intel Xeon), summing to 58 s.", "BoltzTraP2, band interpolation and Boltzmann transport (8 atoms, 7 bands, 6,315 irreducible k-points): 2.0 min on 32 vCPUs (AMD EPYC).", "Together these used 3.2 vCPU-hours."]}}